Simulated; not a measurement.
{"formula": "MgAs2", "space_group": "I4_122", "property": "point defect", "of": {"defect": "Mg vacancy"}, "method": {"name": "HSE06 supercell at one k-point, with the atoms held where r²SCAN left them after a search in PBEsol, and corrected for its size", "program": "VASP 6.6.1, with our DFT code for the band gap and the permittivities, and pydefect 0.10.1 for the correction"}, "notes": ["Charges from +2 to −2 were calculated, in a supercell of 48 atoms whose images lie 11.2 Å apart. There, at one mean-value k-point, away from Γ, VASP relaxed 19 defect structures with PBEsol, and then, with r²SCAN, the best at each charge that the defect held. A relaxation stops, often at its first step in the second functional, once it is predicted to gain under 4 meV more in the first or 8 meV in the second, and that gain is counted. One that runs out of steps may have up to 50 meV left. The size correction (after Kumagai and Oba) uses a static permittivity of 12.4 to 14.0 by axis.", "Only the nearest neighbours are listed, so longer bonds may be left out.", "The remaining notes are on the crystal's structure and ground state.", "The gap in r²SCAN is typically 20 to 30% too narrow, by our tests."], "caution": "Some of these results are doubtful; see the notes after them.", "structure": {"cell": {"a": 7.945, "c": 4.602}, "sites": [["Mg", "4a", 0, 0, 0], ["As", "8f", 0.4432, 0.25, 0.125]], "relaxed_in": "r²SCAN", "starting_structure": "a calculated one from the Alexandria database"}, "values": {"host_band_gap_eV": 1.49, "stable_charges": [2, 0, -2], "further_charges_may_be_stable": true, "transition_levels": [{"charges": "+2/0", "above_valence_band_eV": 0.19, "below_conduction_band_eV": 1.29}, {"charges": "0/-2", "above_valence_band_eV": 0.75, "below_conduction_band_eV": 0.74}]}, "ground_state": {"method": "r²SCAN", "program": "our DFT code", "energy_above_hull_meV_per_atom": 46, "magnetic_order": "none"}, "notes_on_the_results": {"notes": ["VASP then ran HSE06 on five of the defect's structures and on the perfect cell, with the atoms held. Those are the states that were stable in r²SCAN or might become so, and the hybrid hasn't tested any other charge. The valence-band top is the perfect cell's highest level, moved by r²SCAN's step from its k-point to the true top, and the gap of 1.5 eV is HSE06's by our DFT code.", "As the Fermi level rises through the gap, the defect's charge goes from +2 to 0, then −2. (+2/0) lies 0.19 eV above the valence-band top and 1.29 eV below the conduction-band bottom. It takes more than one electron at once, but there the charge +1 lies 0.08 eV higher, so near that a negative U isn't shown. (0/−2) lies 0.75 eV above the valence-band top and 0.74 eV below the conduction-band bottom. It takes more than one electron at once (negative U), and there the charge −1 lies 0.11 eV higher.", "Counting from the valence-band top, the study from r²SCAN's energies, in the same gap, has (+2/0) at 0.14 eV; (0/−1) at 0.67 eV; (−1/−2) at 0.72 eV.", "At a charge of 0, one As atom nearby moves 1.1 Å towards the site, and then has 3 As at 2.49 to 2.60 Å. At a charge of −2, its 4 nearest As (at first 2.67 Å away) move about 0.05 Å inwards. At a charge of +2, one As atom nearby moves 1.1 Å towards the site, and then has 3 As at 2.49 to 2.60 Å, while one other As atom moves 1.1 Å towards the site, and 4 atoms have between them formed 2 As–As bonds of 2.61 Å.", "That near the valence-band top, and at so high a charge, (+2/0) may not lie in the gap at all, given the error of the correction for the cell's size.", "The study in r²SCAN has these doubts, which the hybrid hasn't tested. Two or more of the vacancy's holes can bond the anions around it in many ways, and the search began from few of those. In our tests on cations' vacancies a wider one lowered some states by over 1 eV, and changed the stable charges of 25 of 38, mostly by adding a positive one low in the gap. So at the charges that hold that many holes the energy may be too high, and a stable charge or a level may be missing or wrong.", "The remaining notes are on the crystal's structure and ground state.", "Only estimates put some other structures of this formula higher, so one may still be lower. They rest on stored DFT results in our DFT code's r²SCAN+rVV10, shifted by a fit to the scale of our DFT code's r²SCAN. Only the shift depends on structures that a learned potential relaxed."], "on_the_method": {"known_error": "This sort of defect wasn't checked systematically, but donors' levels deeper than 0.1 eV were 0.3 eV from measured ones on average, and anion vacancies' 0.5 eV."}}, "run_times": {"this_property": ["Our DFT code, r²SCAN single point (6 atoms, 81 k-points): 4 s on 4 vCPUs (AMD EPYC 9R45).", "Our DFT code, HSE06 single point with band energies (6 atoms, 6×6×6 k-mesh, bands at 2 k-points): 69 s on 16 vCPUs (Intel Xeon).", "Our DFT code, r²SCAN single point with band energies (6 atoms, 192 k-points, bands at 4 k-points): 9 s on 4 vCPUs (Intel Xeon 6975P-C).", "Our DFT code, r²SCAN DFPT Γ-point phonons, permittivity and Born charges with their ground state (6 atoms, 160 k-points, 640-point k-mesh for the density and further k-points of its own for the field's response): 35 s on 16 vCPUs (AMD EPYC).", "pydefect, finite-size charge corrections, 22 runs: 2 to 3 s each on 4 vCPUs, summing to 49 s.", "Its runs, timed or not, include those on the perfect crystal, and the semilocal search for the defect's structures."]}}